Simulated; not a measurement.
{"series": "Guests in place of Ni at the coincidence interface of Si-terminated NiSi2(111) with O-terminated α-quartz SiO2(0001)", "what_changes": "the guest", "about": "These values are gathered from the members' own records, and the series may have further members that aren't given here. A pair of members is compared in the methods that have both. The methods disagree on it if two put it in opposite orders, each by more than any stated margin, and it's otherwise too close to tell if one is within that margin. Signs are counted likewise. A percentage is null where the mean size is within the margin. Agreement between methods doesn't show that they're right.", "quantities": [{"quantity": "segregation energy, in eV: the guest's lowest form at the interface less its lowest in the bulk, so negative where it's bound", "methods_and_checks": [{"for": ["Al in place of Ni", "Si in place of Ni", "P in place of Ni", "S in place of Ni", "Cl in place of Ni", "Ti in place of Ni", "Ru in place of Ni"], "about": "r²SCAN relaxations, from a learned potential's search, with the other methods as single points on those structures, scaled to their own lattices. They're at 0 K, with one guest in a small periodic cell. A guest is kept to its named sort of site, in the bulk too, though it may prefer another. In our tests on 6 cases at interfaces, twice the area moved the lowest segregation energy by 0.04 eV on average (8% of the mean size, and at most 0.11 eV), and the change in the work of separation by 0.07 eV on average (8% of the mean size, and at most 0.18 eV). Harder searches on other potentials found a form over 0.05 eV lower, in the bulk or at the interface, in none of 20 random cases, and on the faces in 4 of 20. None of those tests had a compound wire or SiO2. Too few measurements could be compared to pass or fail our segregation energies at interfaces. Against the only one, a loosely measured enthalpy at Al's interface with Al₂O₃, r²SCAN bound the guest too weakly, by 57% of the measured size. The clean interface already has Ni on a site of the crystal's Si (4.9 Å from the plane). Sites here are named by their atoms in the clean cell. So a guest or vacancy in such an atom's place is really on the other sublattice, and its binding includes that antisite's removal, while the other element in its place restores the crystal's order."}, {"for": ["Mn in place of Ni"], "about": "r²SCAN relaxations, from a learned potential's search, with the other methods as single points on those structures, scaled to their own lattices. They're at 0 K, with one guest in a small periodic cell. A guest is kept to its named sort of site, in the bulk too, though it may prefer another. In our tests on 6 cases at interfaces, twice the area moved the lowest segregation energy by 0.04 eV on average (8% of the mean size, and at most 0.11 eV), and the change in the work of separation by 0.07 eV on average (8% of the mean size, and at most 0.18 eV). Harder searches on other potentials found a form over 0.05 eV lower, in the bulk or at the interface, in none of 20 random cases, and on the faces in 4 of 20. None of those tests had a compound wire or SiO2. Too few measurements could be compared to pass or fail our segregation energies at interfaces. Against the only one, a loosely measured enthalpy at Al's interface with Al₂O₃, r²SCAN bound the guest too weakly, by 57% of the measured size. The clean interface already has Ni on a site of the crystal's Si (4.9 Å from the plane). Sites here are named by their atoms in the clean cell. So a guest or vacancy in such an atom's place is really on the other sublattice, and its binding includes that antisite's removal, while the other element in its place restores the crystal's order."}], "members": [{"member": "Al in place of Ni", "r²SCAN": -1.64, "PBEsol": -1.5, "RPBE": -1.22}, {"member": "Si in place of Ni", "r²SCAN": -1.06, "PBEsol": -0.91, "RPBE": -0.74}, {"member": "P in place of Ni", "note": "A form that counts at the interface moves three or more of the host's atoms by over 0.6 Å in this narrow cell, so its energy may depend on the coverage. ", "r²SCAN": -2.57, "PBEsol": -1.99, "RPBE": -1.91}, {"member": "S in place of Ni", "note": "A form that counts at the interface moves three or more of the host's atoms by over 0.6 Å in this narrow cell, so its energy may depend on the coverage. ", "r²SCAN": -4.68, "PBEsol": -4.0, "RPBE": -3.88}, {"member": "Cl in place of Ni", "r²SCAN": -6.0, "PBEsol": -5.18, "RPBE": -5.06}, {"member": "Ti in place of Ni", "note": "In its lowest form at the interface the two sides have sheared by 0.4 Å, which one atom couldn't do to a wide interface, so its energy depends on the cell's coverage.", "r²SCAN": -1.95, "PBEsol": -1.6, "RPBE": -1.41}, {"member": "Mn in place of Ni", "r²SCAN": 0.62, "PBEsol": 0.43, "RPBE": 0.34}, {"member": "Ru in place of Ni", "r²SCAN": 0.09, "PBEsol": -0.01, "RPBE": -0.01}], "agreement": {"margin": 0.05, "PBEsol against r²SCAN": {"on_each_member's_sign": {"agree": 7, "disagree": 0, "too_close_to_tell": 1}, "on_each_pair's_order": {"agree": 28, "disagree": 0}, "mean_difference": 0.304, "mean_absolute_difference_as_percent_of_the_mean_size": 16.2, "mean_absolute_difference_in_changes_between_members_as_percent_of_their_mean_size": 16.6}, "RPBE against r²SCAN": {"on_each_member's_sign": {"agree": 7, "disagree": 0, "too_close_to_tell": 1}, "on_each_pair's_order": {"agree": 28, "disagree": 0}, "mean_difference": 0.413, "mean_absolute_difference_as_percent_of_the_mean_size": 21.8, "mean_absolute_difference_in_changes_between_members_as_percent_of_their_mean_size": 18.9}}}, {"quantity": "change in the ideal work of separation, in eV for each guest, when the interface is parted into two free faces, with the guest on the face of the wire", "methods_and_checks": [{"for": ["Al in place of Ni", "Si in place of Ni", "S in place of Ni", "Cl in place of Ni", "Ti in place of Ni", "Ru in place of Ni"], "about": "r²SCAN relaxations, from a learned potential's search, with the other methods as single points on those structures, scaled to their own lattices. They're at 0 K, with one guest in a small periodic cell. A guest is kept to its named sort of site, in the bulk too, though it may prefer another. In our tests on 6 cases at interfaces, twice the area moved the lowest segregation energy by 0.04 eV on average (8% of the mean size, and at most 0.11 eV), and the change in the work of separation by 0.07 eV on average (8% of the mean size, and at most 0.18 eV). Harder searches on other potentials found a form over 0.05 eV lower, in the bulk or at the interface, in none of 20 random cases, and on the faces in 4 of 20. None of those tests had a compound wire or SiO2. This sort missed its lab check, of the sign of a guest's effect on adhesion. With the guest in the lowest form that counted on either face, r²SCAN (in some cases r²SCAN+rVV10) had the right sign in 12 of 13 cases where it lowers a measured adhesion, and in 6 of 11 where it raises one (3 of 11 before we found values on oxides' faces unsound, and stopped counting them). With the guest kept on the wire's face those were 9 of 13 and 9 of 11. Most of the measurements are loose, and a bare face can be far more reactive than a real one. The clean interface already has Ni on a site of the crystal's Si (4.9 Å from the plane). Sites here are named by their atoms in the clean cell. So a guest or vacancy in such an atom's place is really on the other sublattice, and its binding includes that antisite's removal, while the other element in its place restores the crystal's order."}, {"for": ["Mn in place of Ni"], "about": "r²SCAN relaxations, from a learned potential's search, with the other methods as single points on those structures, scaled to their own lattices. They're at 0 K, with one guest in a small periodic cell. A guest is kept to its named sort of site, in the bulk too, though it may prefer another. In our tests on 6 cases at interfaces, twice the area moved the lowest segregation energy by 0.04 eV on average (8% of the mean size, and at most 0.11 eV), and the change in the work of separation by 0.07 eV on average (8% of the mean size, and at most 0.18 eV). Harder searches on other potentials found a form over 0.05 eV lower, in the bulk or at the interface, in none of 20 random cases, and on the faces in 4 of 20. None of those tests had a compound wire or SiO2. This sort missed its lab check, of the sign of a guest's effect on adhesion. With the guest in the lowest form that counted on either face, r²SCAN (in some cases r²SCAN+rVV10) had the right sign in 12 of 13 cases where it lowers a measured adhesion, and in 6 of 11 where it raises one (3 of 11 before we found values on oxides' faces unsound, and stopped counting them). With the guest kept on the wire's face those were 9 of 13 and 9 of 11. Most of the measurements are loose, and a bare face can be far more reactive than a real one. The clean interface already has Ni on a site of the crystal's Si (4.9 Å from the plane). Sites here are named by their atoms in the clean cell. So a guest or vacancy in such an atom's place is really on the other sublattice, and its binding includes that antisite's removal, while the other element in its place restores the crystal's order."}], "members": [{"member": "Al in place of Ni", "note": "The clean NiSi2 parts more easily within itself, so this isn't where the joint would break, and its own atoms may also gain by staying on the other face. The bare oxygen-rich face is far more reactive than a real one, and the lowest way of pairing its oxygens wasn't searched for.", "r²SCAN": -1.4, "PBEsol": -1.28, "RPBE": -1.2}, {"member": "Si in place of Ni", "note": "The clean NiSi2 parts more easily within itself, so this isn't where the joint would break, and its own atoms may also gain by staying on the other face. The bare oxygen-rich face is far more reactive than a real one, and the lowest way of pairing its oxygens wasn't searched for.", "r²SCAN": -1.48, "PBEsol": -1.35, "RPBE": -1.3}, {"member": "S in place of Ni", "note": "A form that counts at the interface moves three or more of the host's atoms by over 0.6 Å in this narrow cell, so its energy may depend on the coverage. The clean NiSi2 parts more easily within itself, so this isn't where the joint would break, and its own atoms may also gain by staying on the other face. The bare oxygen-rich face is far more reactive than a real one, and the lowest way of pairing its oxygens wasn't searched for.", "r²SCAN": -0.85, "PBEsol": -0.7, "RPBE": -0.9}, {"member": "Cl in place of Ni", "note": "A form on the faces that relaxed about 0.5 eV lower isn't counted, since in it the guest and another defect lie apart. The clean NiSi2 parts more easily within itself, so this isn't where the joint would break, and its own atoms may also gain by staying on the other face. The bare oxygen-rich face is far more reactive than a real one, and the lowest way of pairing its oxygens wasn't searched for.", "r²SCAN": -1.25, "PBEsol": -1.13, "RPBE": -1.42}, {"member": "Ti in place of Ni", "note": "In its lowest form at the interface the two sides have sheared by 0.4 Å, which one atom couldn't do to a wide interface, so its energy depends on the cell's coverage. The clean NiSi2 parts more easily within itself, so this isn't where the joint would break, and its own atoms may also gain by staying on the other face. The bare oxygen-rich face is far more reactive than a real one, and the lowest way of pairing its oxygens wasn't searched for.", "r²SCAN": -1.2, "PBEsol": -1.02, "RPBE": -1.09}, {"member": "Mn in place of Ni", "note": "The clean NiSi2 parts more easily within itself, so this isn't where the joint would break, and its own atoms may also gain by staying on the other face. The bare oxygen-rich face is far more reactive than a real one, and the lowest way of pairing its oxygens wasn't searched for.", "r²SCAN": -0.69, "PBEsol": 0.53, "RPBE": -0.02}, {"member": "Ru in place of Ni", "note": "The clean NiSi2 parts more easily within itself, so this isn't where the joint would break, and its own atoms may also gain by staying on the other face. The bare oxygen-rich face is far more reactive than a real one, and the lowest way of pairing its oxygens wasn't searched for.", "r²SCAN": 0.19, "PBEsol": 0.19, "RPBE": 0.13}], "agreement": {"margin": 0.05, "PBEsol against r²SCAN": {"on_each_member's_sign": {"agree": 6, "disagree": 1}, "on_each_pair's_order": {"agree": 19, "disagree": 1, "too_close_to_tell": 1}, "mean_difference": 0.274, "mean_absolute_difference_as_percent_of_the_mean_size": 27.2, "mean_absolute_difference_in_changes_between_members_as_percent_of_their_mean_size": 55.8}, "RPBE against r²SCAN": {"on_each_member's_sign": {"agree": 6, "disagree": 0, "too_close_to_tell": 1}, "on_each_pair's_order": {"agree": 18, "disagree": 2, "too_close_to_tell": 1}, "mean_difference": 0.126, "mean_absolute_difference_as_percent_of_the_mean_size": 20.4, "mean_absolute_difference_in_changes_between_members_as_percent_of_their_mean_size": 47.9}}}]}